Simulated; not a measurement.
{"formula": "Ge5Si11", "space_group": "Cm", "property": "effective masses", "method": {"name": "r²SCAN without spin–orbit coupling or phonons, as the bare bands' conductivity masses, averaged over each edge's carriers at 300 K", "program": "The DFT code and BoltzTraP2 26.3.1", "known_error": "In our tests against HSE06 with spin–orbit coupling, r²SCAN's mean masses were 8% off for the electrons of 12 semiconductors and 13% off for the holes of nine, which were mostly too light."}, "notes": ["A carrier's mass is the harmonic mean over directions.", "The distance to the next band is the least at one k-point, among the states within 0.1 eV of the edge.", "Coordinates of k are in the reciprocal axes of the conventional cell."], "caution": "Some of these results are doubtful; see the notes after them.", "structure": {"cell": {"a": 27.809, "b": 3.895, "c": 13.492, "beta": 113.83}, "sites": [["Ge", "2a", 0, 0, 0], ["Ge", "2a", 0.028, 0, 0.3565], ["Ge", "2a", 0.1241, 0, 0.4375], ["Ge", "2a", 0.4036, 0, 0.1725], ["Ge", "2a", 0.528, 0, 0.6073], ["Ge", "2a", 0.6534, 0, 0.0443], ["Ge", "2a", 0.7478, 0, 0.6263], ["Ge", "2a", 0.7795, 0, 0.4808], ["Ge", "2a", 0.8702, 0, 0.0582], ["Ge", "2a", 0.9038, 0, 0.9169], ["Si", "2a", 0.0295, 0, 0.8557], ["Si", "2a", 0.1222, 0, 0.9321], ["Si", "2a", 0.1537, 0, 0.7935], ["Si", "2a", 0.1549, 0, 0.2944], ["Si", "2a", 0.2475, 0, 0.3697], ["Si", "2a", 0.2467, 0, 0.8731], ["Si", "2a", 0.279, 0, 0.2312], ["Si", "2a", 0.2797, 0, 0.7366], ["Si", "2a", 0.372, 0, 0.3137], ["Si", "2a", 0.3721, 0, 0.8071], ["Si", "2a", 0.4039, 0, 0.6694], ["Si", "2a", 0.497, 0, 0.7498], ["Si", "2a", 0.4976, 0, 0.2463], ["Si", "2a", 0.5304, 0, 0.1109], ["Si", "2a", 0.623, 0, 0.1881], ["Si", "2a", 0.6228, 0, 0.6863], ["Si", "2a", 0.6539, 0, 0.5482], ["Si", "2a", 0.7482, 0, 0.1236], ["Si", "2a", 0.7762, 0, 0.9805], ["Si", "2a", 0.8741, 0, 0.5619], ["Si", "2a", 0.9033, 0, 0.4206], ["Si", "2a", 0.9959, 0, 0.4966]], "relaxed_in": "r²SCAN", "starting_structure": "a calculated one from the Open Quantum Materials Database"}, "values": {"electron_mass_mₑ": 0.33, "electron_masses_by_direction_mₑ": {"along b": 0.31, "at 3° from a": 0.32, "at 3° from the normal to the ab plane": 0.36}, "electron_density_of_states_mass_mₑ": 1.2, "effective_density_of_conduction_states_at_300_K_per_cm3": 3.3e+19, "conduction_bottom_at": "near k = (1.11, 0.42, −0.17)", "distance_to_the_next_conduction_band_eV": 0.02, "hole_mass_mₑ": 0.29, "hole_masses_by_direction_mₑ": {"along b": 0.19, "at 13° from the normal to the ab plane": 0.31, "at 13° from a": 0.52}, "hole_density_of_states_mass_mₑ": 0.59, "effective_density_of_valence_states_at_300_K_per_cm3": 1.1e+19, "valence_top_at": "Γ", "distance_to_the_next_valence_band_eV": 0.0}, "ground_state": {"method": "r²SCAN", "program": "dft", "energy_above_hull_meV_per_atom": 7, "magnetic_order": "none"}, "notes_on_the_results": {"notes": ["A check of the slopes at some points suggests that the interpolation makes the holes about 8% too heavy.", "The remaining notes are on the crystal's structure and ground state.", "At its size, the gap in r²SCAN is typically 20 to 40% too narrow, by our tests, and can be under half the real one."]}, "run_times": {"this_property": ["r²SCAN single point with band energies, 7 runs (32 atoms, 40 k-points): from 16 s (bands at 1 k-point) to 2.7 min (bands at 320 k-points) on 16 vCPUs (AMD EPYC), summing to 13 min.", "BoltzTraP2, band interpolation and Boltzmann transport (32 atoms, 8 bands, 727 irreducible k-points): 15 s on 4 vCPUs (AMD EPYC).", "Together these used 3.5 vCPU-hours."]}}